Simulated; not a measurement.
{"formula": "Cs3Li2Br5", "space_group": "Imm2", "property": "orbital make-up of the electronic states", "method": {"name": "r²SCAN+rVV10, with Löwdin's projections of the states", "program": "our DFT code", "known_error": "In our tests on 61 crystals, our DFT code and VASP agreed within 0.05 eV on a centre and 1 point on a share nine times in ten, but another choice of orbitals often changes a share by 10 to 60% of itself, and typically moves a centre by 0.1 eV, or by 0.3 for an early metal's d and 0.7 for a metal's p."}, "notes": ["Our DFT code projects the states on free atoms' orbitals, made orthogonal by Löwdin's method, and our own script averages over energy, so counts and shares are approximate.", "A shell's centre is the mean energy of the middle 80% of its filled states, over all its element's atoms, and its marks are the means around their 10% and 90% points. Its count includes its share of the bonds, so a formally empty shell has one too.", "Energies are from the valence-band top, and states are counted down to −17 eV. A shell may have gaps between its marks, so its centre is a mean and needn't be a level. Weight in a distant band can pull a mark far out, and the centre too.", "The shares of the highest filled and the lowest empty state are means over any states that are degenerate with them. Those within 0.3 eV can differ, since a flatter band nearby can outweigh that state.", "The empty d shell of Cs isn't projected on, so the other atoms' shares take in part of that weight.", "These states are calculated without spin–orbit coupling, which would split Br 4p and Cs 5p.", "The remaining notes are on the crystal's structure and ground state.", "The gap of a halide in r²SCAN+rVV10 is typically 25 to 35% too narrow, by our tests."], "caution": "Some of these results are doubtful; see the notes after them.", "values": {"filled_shells": {"Cs 5p": {"electrons_per_atom": 6.0, "centre_eV": -6.81, "lower_mark_eV": -7.1, "upper_mark_eV": -6.6}, "Br 4p": {"electrons_per_atom": 5.8, "centre_eV": -0.95, "lower_mark_eV": -1.9, "upper_mark_eV": -0.4}}, "shares_within_0.3_eV_of_the_valence_band_top_percent": {"Br 4p": 98, "the rest": 2}, "shares_within_0.3_eV_of_the_conduction_band_bottom_percent": {"Br 4p": 1, "the rest": 99}, "shares_of_the_highest_filled_state_percent": {"Br 4p": 99, "the rest": 1}, "shares_of_the_lowest_empty_state_percent": {"the rest": 100}}, "structure": {"cell": {"a": 4.355, "b": 25.077, "c": 6.039}, "sites": [["Cs", "2a", 0, 0, 0], ["Cs", "4d", 0, 0.1211, 0.4972], ["Li", "4d", 0, 0.2838, 0.4681], ["Br", "2b", 0, 0.5, 0.0012], ["Br", "4d", 0, 0.2637, 0.055], ["Br", "4d", 0, 0.3824, 0.5045]], "relaxed_in": "r²SCAN+rVV10", "starting_structure": "a calculated one from the Alexandria database"}, "ground_state": {"method": "r²SCAN+rVV10", "program": "our DFT code", "energy_above_hull_meV_per_atom": 0, "magnetic_order": "none"}, "notes_on_the_results": {"notes": ["The highest energy at which Cs 5p holds most of the states is −6.48 eV, and the next band begins 4.00 eV above that.", "The rest of the states lies in shells that aren't named, such as most elements' outer s, or in no orbital, as between the atoms. At the conduction-band bottom it is so large that the named shells are a poor description. Most metals' empty p shells aren't projected on, so their neighbours' counts and shares take in part of that weight."]}, "run_times": {"this_property": ["Our DFT code, r²SCAN+rVV10 single point with density of states (10 atoms, 6×6×6 k-mesh, 13×13×13 k-mesh for the density of states): 42 s on 16 vCPUs (AMD EPYC)."]}}